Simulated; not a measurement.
{"formula": "Sr2IrGa", "space_group": "R3m", "property": "orbital make-up of the electronic states", "method": {"name": "r²SCAN+rVV10, with Löwdin's projections of the states", "program": "our DFT code", "known_error": "In our tests on 61 crystals, our DFT code and VASP agreed within 0.05 eV on a centre and 1 point on a share nine times in ten, but another choice of orbitals often changes a share by 10 to 60% of itself, and typically moves a centre by 0.1 eV, or by 0.3 for an early metal's d and 0.7 for a metal's p."}, "notes": ["Our DFT code projects the states on free atoms' orbitals, made orthogonal by Löwdin's method, and our own script averages over energy, so counts and shares are approximate.", "A shell's centre is the mean energy of the middle 80% of its filled states, over all its element's atoms, and its marks are the means around their 10% and 90% points. Its count includes its share of the bonds, so a formally empty shell has one too.", "Energies are from the Fermi level, and states are counted down to −12 eV, or −17 for Ga 4s and Ga 4p. A shell may have gaps between its marks, so its centre is a mean and needn't be a level. Weight in a distant band can pull a mark far out, and the centre too.", "Densities of states are of both spins, and are converged to about 5%, except beside narrow peaks and in dips. Those at the Fermi level are averaged over about 0.1 eV, so beside a steep edge they take in its tail.", "The rest of the states lies in shells that aren't named, such as most elements' outer s, or in no orbital, as between the atoms. Most metals' empty p shells aren't projected on, so their neighbours' counts and shares take in part of that weight.", "The empty d shell of Sr is projected on for the shares, and not for the counts.", "The d shell of Sr is wide enough to take in part of the neighbours' states, so its weight at the Fermi level can be too high.", "These states are calculated without spin–orbit coupling, which would split Ir 5d."], "structure": {"cell": {"a": 4.289, "c": 24.413}, "sites": [["Sr", "3a", 0, 0, 0], ["Sr", "3a", 0, 0, 0.1702], ["Ir", "3a", 0, 0, 0.4182], ["Ga", "3a", 0, 0, 0.7518]], "relaxed_in": "r²SCAN+rVV10", "starting_structure": "a calculated one from the Open Quantum Materials Database"}, "values": {"filled_shells": {"Ir 5d": {"electrons_per_atom": 8.4, "centre_eV": -2.42, "lower_mark_eV": -3.7, "upper_mark_eV": -1.4}, "Ga 4s": {"electrons_per_atom": 1.5, "centre_eV": -6.83, "lower_mark_eV": -8.0, "upper_mark_eV": -2.2}, "Ga 4p": {"electrons_per_atom": 2.5, "centre_eV": -2.92, "lower_mark_eV": -4.1, "upper_mark_eV": -0.6}}, "states_at_the_fermi_level_per_eV_per_atom": 0.6, "mean_states_per_eV_per_atom_in_ranges_from_the_fermi_level": {"−1.5 to 0 eV": 0.46, "−0.3 to 0 eV": 0.53, "0 to 0.3 eV": 0.81, "0 to 1.5 eV": 0.82}, "shares_at_the_fermi_level_percent": {"Sr 4d": 40, "Ga 4p": 19, "Ir 5d": 17, "Ga 4s": 3, "the rest": 20}, "states_at_the_fermi_level_per_eV_per_atom_of_its_element": {"Sr 4d": 0.48, "Ir 5d": 0.42, "Ga 4s": 0.071, "Ga 4p": 0.47}}, "ground_state": {"method": "r²SCAN+rVV10", "program": "our DFT code", "energy_above_hull_meV_per_atom": 0, "magnetic_order": "none"}, "notes_on_the_results": {"notes": ["Within 1.5 eV of the Fermi level the density of states, per eV and atom and averaged over about 0.1 eV, is highest (1.04) at +0.80 eV. Within 1.5 eV of the Fermi level it is lowest (0.17) at −1.00 eV."]}, "run_times": {"this_property": ["Our DFT code, r²SCAN+rVV10 single point with density of states, 2 runs (4 atoms, 10×10×10 k-mesh, 18×18×18 k-mesh for the density of states): 28 to 29 s each on 16 vCPUs (AMD EPYC).", "Of these, the runs added for the analysis of the shells (methods run: r²SCAN+rVV10) used 7.7 vCPU-minutes.", "Of these, the runs added for the analysis of the Fermi level (methods run: r²SCAN+rVV10) used 7.5 vCPU-minutes.", "A calculation may also rest on runs that weren't added for it."]}}